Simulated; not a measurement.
{"formula": "Pd5PbSb", "space_group": "P4/mmm", "property": "plasma frequency and Fermi velocity", "method": {"name": "r²SCAN", "program": "The DFT code and BoltzTraP2 26.3.1", "known_error": "In our tests on 28 metals, its plasma frequencies missed the measured ones by 13% in the median and were mostly too high, most of all in the magnets Fe and FeSn, at 1.7 and 2.6 times the measured."}, "notes": ["BoltzTraP2 interpolated the bands from 160 irreducible k-points. The sums over the Fermi surface are at 300 K, without spin–orbit coupling. The plasma frequency is Drude's, unscreened. All electrons are taken to have one mean free path λ, which isn't calculated. Correlations that make electrons heavier are left out."], "structure": {"cell": {"a": 4.084, "c": 7.495}, "sites": [["Pd", "1a", 0, 0, 0], ["Pd", "4i", 0, 0.5, 0.2752], ["Pb", "1c", 0.5, 0.5, 0], ["Sb", "1b", 0, 0, 0.5]], "relaxed_in": "r²SCAN", "starting_structure": "a calculated one from the Alexandria database"}, "values": {"plasma_frequency_eV": 4.23, "rms_fermi_velocity_1e5_m_per_s": 5.63, "resistivity_times_mean_free_path_1e-16_ohm_m2": 16.6, "lowest_plasma_frequency_eV": 4.05, "highest_plasma_frequency_eV": 4.58, "resistivity_times_mean_free_path_along_best_axis_1e-16_ohm_m2": 15.8, "resistivity_times_mean_free_path_along_worst_axis_1e-16_ohm_m2": 17.1}, "ground_state": {"method": "r²SCAN", "program": "dft", "energy_above_hull_meV_per_atom": 22, "magnetic_order": "none"}, "notes_on_the_results": {"notes": ["The plasma frequency is 4.05 eV in the ab plane and 4.58 along c, with a root mean square of 4.23. On their own k-mesh, these sums have 0.39 states per eV and atom at the Fermi level.", "The resistivity times λ is 17.1 × 10⁻¹⁶ Ω m² in the ab plane and 15.8 along c, with a harmonic mean of 16.6."]}, "run_times": {"this_property": ["r²SCAN single point with band energies, 2 runs (7 atoms, 384 k-points): 15 s (bands at 72 k-points) and 27 s (bands at 160 k-points) on 4 vCPUs (Intel Xeon).", "r²SCAN single point with band energies (7 atoms, 384 k-points, bands at 320 k-points): 17 s on 16 vCPUs (Intel Xeon).", "BoltzTraP2, band interpolation and Boltzmann transport, 2 runs (7 atoms, 5 bands): 7 s (72 irreducible k-points) and 7 s (160 irreducible k-points) on 4 vCPUs (AMD EPYC).", "Together these used 8.3 vCPU-minutes."]}}